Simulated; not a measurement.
{"formula": "Ba2CeSnO6", "space_group": "Fm-3m", "property": "effective masses", "method": {"name": "r²SCAN without spin–orbit coupling or phonons, as the bare bands' conductivity masses, averaged over each edge's carriers at 300 K", "program": "The DFT code and BoltzTraP2 26.3.1"}, "notes": ["The distance to the next band is the least at one k-point, among the states within 0.1 eV of the edge.", "Spin–orbit coupling on its heavy atoms can change the masses markedly.", "Values are capped at 50 mₑ. A heavier mass is only rough, and the interpolation's noise can make it far too light.", "The remaining notes are on the crystal's structure and ground state.", "The gap in r²SCAN is typically 20 to 30% too narrow, by our tests."], "caution": "Some of these results are doubtful; see the notes after them.", "values": {"electron_mass_mₑ": "over 50", "electron_density_of_states_mass_mₑ": "over 50", "conduction_bottom_at": "L", "distance_to_the_next_conduction_band_eV": 0.3, "hole_mass_mₑ": 2.8, "hole_density_of_states_mass_mₑ": 11, "effective_density_of_valence_states_at_300_K_per_cm3": 8.9e+20, "valence_top_at": "Γ", "distance_to_the_next_valence_band_eV": 0.0}, "structure": {"cell": {"a": 8.571}, "sites": [["Ba", "8c", 0.25, 0.25, 0.25], ["Ce", "4a", 0, 0, 0], ["Sn", "4b", 0.5, 0.5, 0.5], ["O", "24e", 0.259, 0, 0]], "relaxed_in": "r²SCAN", "starting_structure": "a calculated one from the Alexandria database"}, "ground_state": {"method": "r²SCAN", "program": "dft", "energy_above_hull_meV_per_atom": 0, "magnetic_order": "none"}, "notes_on_the_results": {"notes": ["The conduction band comes within 0.02 eV of its bottom at Γ too.", "Electrons, whose edge lies at L: 3800 mₑ in all directions. Their band comes within 0.02 eV of that edge at Γ, where the gap counts as direct. Their density-of-states mass, with all bands and valleys, is 58 mₑ. At the edge's own wavevector, the next band lies 0.30 eV higher. Among the states within 0.1 eV of the edge, that vertical distance is no smaller.", "Three bands meet at the valence top, to within 5 meV.", "With spin–orbit coupling the conduction bottom is at X, so the electrons' masses may differ from these.", "With spin–orbit coupling the valence top is at L, so the holes' masses may differ from these.", "The conduction band may be cerium's 4f, which r²SCAN misplaces."], "on_the_method": {"known_error": "We have no test on bands as narrow as its electrons', whose masses depend strongly on the functional, and whose real carriers often hop as small polarons."}}, "run_times": {"this_property": ["r²SCAN single point with band energies, 3 runs (10 atoms, 4×4×4 k-mesh): from 9 s (bands at 20 k-points) to 20 s (bands at 119 k-points) on 4 vCPUs, summing to 40 s.", "r²SCAN single point with band energies, 3 runs (10 atoms, 4×4×4 k-mesh): from 7 s (bands at 250 k-points) to 9 s (bands at 320 k-points) on 16 vCPUs (AMD EPYC), summing to 24 s.", "BoltzTraP2, band interpolation and Boltzmann transport (10 atoms, 9 bands, 402 irreducible k-points): 25 s on 4 vCPUs (AMD EPYC).", "Together these used 11 vCPU-minutes."]}}